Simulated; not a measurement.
{"series": "Loss of a proton from Pt(II) with 1 × L, at a net charge of +1", "what_changes": "the ligand L", "about": "These values are gathered from the members' own records, and the series may have further members that aren't given here. A pair of members is compared in the methods that have both. The methods disagree on it if two put it in opposite orders, each by more than any stated margin, and it's otherwise too close to tell if one is within that margin. Signs are counted likewise. A percentage is null where the mean size is within the margin. Agreement between methods doesn't show that they're right.", "quantities": [{"quantity": "pKa, with 12 outer waters", "methods_and_checks": ["Single points in def2-TZVPD and SMD water, with any CCSD(T) in a local approximation (DLPNO) and near its basis limit, on B3LYP-D4's structures and vibrations of the lowest forms that a learned potential proposed, at 25 °C. Any CCSD(T) has ωB97M-V's outer waters. All methods share their arrangements, which scatter by about 6 kJ/mol a solute, so small differences between members may be chance. Against 183 pKa values of complexes and oxoacids that were measured, or follow from measured constants, ωB97M-V's values with 12 outer waters were 1.6 powers of ten off on average (26% of their mean size), with a mean error of −0.3. The other methods' average misses were: PBE0-D3(BJ) 2.2, r²SCAN-D4 2.6, CCSD(T) 2.1 (on 81). Between like-charged cases that differ only in the ion or the ligand, the 1548 changes were off by 55% of their measured mean size, and 90% of the 1221 of a power of ten or more had the right sign. Within one oxidation state, the 563 changes were off by 80% of their measured mean size, and 85% of the 362 of a power of ten or more had the right sign. The check of ωB97M-V, whose marks were 2 powers of ten, 50% and 85%, was missed. "], "members": [{"member": "5-aminotetrazolate", "note": "[Pt(CH₃N₅)(OH)(H₂O)₂]⁺ ⇌ [Pt(CH₂N₅)(OH)(H₂O)₂] + H⁺.", "ωB97M-V": 3.5, "PBE0-D3(BJ)": 2.8, "r²SCAN-D4": 2.1, "CCSD(T)": 2.7}, {"member": "acetate", "note": "[Pt(C₂H₃O₂)(H₂O)₃]⁺ ⇌ [Pt(C₂H₃O₂)(OH)(H₂O)₂] + H⁺.", "ωB97M-V": 1.5, "PBE0-D3(BJ)": 0.9, "r²SCAN-D4": -0.3, "CCSD(T)": 1.3}, {"member": "acetylacetonate", "note": "[Pt(C₅H₇O₂)(H₂O)₂]⁺ ⇌ [Pt(C₅H₇O₂)(OH)(H₂O)] + H⁺. Its record lists a doubt.", "ωB97M-V": 4.2, "PBE0-D3(BJ)": 3.1, "r²SCAN-D4": 1.5, "CCSD(T)": 3.8}, {"member": "chloride", "note": "[PtCl(H₂O)₃]⁺ ⇌ [PtCl(OH)(H₂O)₂] + H⁺.", "ωB97M-V": 6.1, "PBE0-D3(BJ)": 5.4, "r²SCAN-D4": 4.4, "CCSD(T)": 5.7}, {"member": "glycinate", "note": "[Pt(C₂H₄NO₂)(H₂O)₂]⁺ ⇌ [Pt(C₂H₄NO₂)(OH)(H₂O)] + H⁺.", "ωB97M-V": 5.9, "PBE0-D3(BJ)": 4.3, "r²SCAN-D4": 3.4, "CCSD(T)": 6.3}, {"member": "malonate", "note": "[Pt(C₃H₃O₄)(H₂O)₃]⁺ ⇌ [Pt(C₃H₂O₄)(H₂O)₂] + H₂O + H⁺. Its record lists a doubt.", "ωB97M-V": -1.6, "PBE0-D3(BJ)": -2.2, "r²SCAN-D4": -2.9, "CCSD(T)": -2.5}, {"member": "nitrate", "note": "[Pt(NO₃)(H₂O)₃]⁺ ⇌ [Pt(NO₃)(OH)(H₂O)₂] + H⁺.", "ωB97M-V": 1.0, "PBE0-D3(BJ)": 0.4, "r²SCAN-D4": -0.9, "CCSD(T)": 0.7}, {"member": "oxalate", "note": "[Pt(C₂HO₄)(H₂O)₃]⁺ ⇌ [Pt(C₂O₄)(H₂O)₂] + H₂O + H⁺.", "ωB97M-V": -3.9, "PBE0-D3(BJ)": -5.2, "r²SCAN-D4": -5.2, "CCSD(T)": -5.2}, {"member": "sulfate", "note": "[Pt(HSO₄)(H₂O)₃]⁺ ⇌ [Pt(SO₄)(H₂O)₃] + H⁺.", "ωB97M-V": -4.8, "PBE0-D3(BJ)": -5.2, "r²SCAN-D4": -5.1, "CCSD(T)": -4.9}], "agreement": {"margin": 0.5, "all methods": {"on_each_member's_sign": {"agree": 7, "disagree": 1, "too_close_to_tell": 1}, "on_each_pair's_order": {"agree": 32, "disagree": 2, "too_close_to_tell": 2}}, "PBE0-D3(BJ) against ωB97M-V": {"on_each_member's_sign": {"agree": 8, "disagree": 0, "too_close_to_tell": 1}, "on_each_pair's_order": {"agree": 32, "disagree": 0, "too_close_to_tell": 4}, "mean_difference": -0.844, "mean_absolute_difference_as_percent_of_the_mean_size": 23.4, "mean_absolute_difference_in_changes_between_members_as_percent_of_their_mean_size": 9.2}, "r²SCAN-D4 against ωB97M-V": {"on_each_member's_sign": {"agree": 7, "disagree": 1, "too_close_to_tell": 1}, "on_each_pair's_order": {"agree": 32, "disagree": 1, "too_close_to_tell": 3}, "mean_difference": -1.66, "mean_absolute_difference_as_percent_of_the_mean_size": 45.8, "mean_absolute_difference_in_changes_between_members_as_percent_of_their_mean_size": 17.0}, "CCSD(T) against ωB97M-V": {"on_each_member's_sign": {"agree": 9, "disagree": 0}, "on_each_pair's_order": {"agree": 33, "disagree": 0, "too_close_to_tell": 3}, "mean_difference": -0.444, "mean_absolute_difference_as_percent_of_the_mean_size": 14.8, "mean_absolute_difference_in_changes_between_members_as_percent_of_their_mean_size": 12.1}}}, {"quantity": "pKa, with no outer waters", "methods_and_checks": ["Single points in def2-TZVPD and SMD water, with any CCSD(T) in a local approximation (DLPNO) and near its basis limit, on B3LYP-D4's structures and vibrations of the lowest forms that a learned potential proposed, at 25 °C. Each species' form was chosen by ωB97M-V, allowing for outer waters, and so needn't be its lowest without them, or in another method. Against 184 pKa values of complexes and oxoacids that were measured, or follow from measured constants, ωB97M-V's values with no outer waters were 3.7 powers of ten off on average (61% of their mean size), with a mean error of −1.6. The other methods' average misses were: PBE0-D3(BJ) 3.7, r²SCAN-D4 3.6, LC-ωPBE-D3(BJ) 3.8, CCSD(T) 4.3 (on 98). Between like-charged cases that differ only in the ion or the ligand, the 1583 changes were off by 91% of their measured mean size, and 87% of the 1256 of a power of ten or more had the right sign. Within one oxidation state, the 564 changes were off by 118% of their measured mean size, and 85% of the 363 of a power of ten or more had the right sign. The check of ωB97M-V, whose marks were 2 powers of ten, 50% and 85%, was missed. "], "members": [{"member": "5-aminotetrazolate", "note": "[Pt(CH₃N₅)(OH)(H₂O)₂]⁺ ⇌ [Pt(CH₂N₅)(OH)(H₂O)₂] + H⁺.", "ωB97M-V": 1.8, "PBE0-D3(BJ)": 4.7, "r²SCAN-D4": 3.5, "LC-ωPBE-D3(BJ)": 5.6, "CCSD(T)": 2.6}, {"member": "acetate", "note": "[Pt(C₂H₃O₂)(H₂O)₃]⁺ ⇌ [Pt(C₂H₃O₂)(OH)(H₂O)₂] + H⁺.", "ωB97M-V": 1.2, "PBE0-D3(BJ)": 3.3, "r²SCAN-D4": 1.6, "LC-ωPBE-D3(BJ)": 3.9, "CCSD(T)": 2.6}, {"member": "acetylacetonate", "note": "[Pt(C₅H₇O₂)(H₂O)₂]⁺ ⇌ [Pt(C₅H₇O₂)(OH)(H₂O)] + H⁺. Its record lists a doubt.", "ωB97M-V": 2.7, "PBE0-D3(BJ)": 4.9, "r²SCAN-D4": 3.2, "LC-ωPBE-D3(BJ)": 5.3, "CCSD(T)": 3.9}, {"member": "chloride", "note": "[PtCl(H₂O)₃]⁺ ⇌ [PtCl(OH)(H₂O)₂] + H⁺.", "ωB97M-V": -0.6, "PBE0-D3(BJ)": 1.4, "r²SCAN-D4": -0.5, "LC-ωPBE-D3(BJ)": 2.3, "CCSD(T)": 0.7}, {"member": "glycinate", "note": "[Pt(C₂H₄NO₂)(H₂O)₂]⁺ ⇌ [Pt(C₂H₄NO₂)(OH)(H₂O)] + H⁺.", "ωB97M-V": 2.2, "PBE0-D3(BJ)": 4.2, "r²SCAN-D4": 2.6, "LC-ωPBE-D3(BJ)": 5.0, "CCSD(T)": 4.1}, {"member": "malonate", "note": "[Pt(C₃H₃O₄)(H₂O)₃]⁺ ⇌ [Pt(C₃H₂O₄)(H₂O)₂] + H₂O + H⁺. Its record lists a doubt.", "ωB97M-V": -6.3, "PBE0-D3(BJ)": -4.1, "r²SCAN-D4": -5.5, "LC-ωPBE-D3(BJ)": -4.3, "CCSD(T)": -5.6}, {"member": "nitrate", "note": "[Pt(NO₃)(H₂O)₃]⁺ ⇌ [Pt(NO₃)(OH)(H₂O)₂] + H⁺.", "ωB97M-V": -1.6, "PBE0-D3(BJ)": 0.5, "r²SCAN-D4": -1.2, "LC-ωPBE-D3(BJ)": 1.3, "CCSD(T)": -0.2}, {"member": "oxalate", "note": "[Pt(C₂HO₄)(H₂O)₃]⁺ ⇌ [Pt(C₂O₄)(H₂O)₂] + H₂O + H⁺.", "ωB97M-V": -8.8, "PBE0-D3(BJ)": -6.4, "r²SCAN-D4": -7.7, "LC-ωPBE-D3(BJ)": -6.6, "CCSD(T)": -8.4}, {"member": "sulfate", "note": "[Pt(HSO₄)(H₂O)₃]⁺ ⇌ [Pt(SO₄)(H₂O)₃] + H⁺.", "ωB97M-V": -8.2, "PBE0-D3(BJ)": -6.1, "r²SCAN-D4": -7.4, "LC-ωPBE-D3(BJ)": -5.8, "CCSD(T)": -6.6}], "agreement": {"margin": 0.5, "all methods": {"on_each_member's_sign": {"agree": 7, "disagree": 2}, "on_each_pair's_order": {"agree": 31, "disagree": 1, "too_close_to_tell": 4}}, "PBE0-D3(BJ) against ωB97M-V": {"on_each_member's_sign": {"agree": 7, "disagree": 1, "too_close_to_tell": 1}, "on_each_pair's_order": {"agree": 32, "disagree": 0, "too_close_to_tell": 4}, "mean_difference": 2.22, "mean_absolute_difference_as_percent_of_the_mean_size": 59.9, "mean_absolute_difference_in_changes_between_members_as_percent_of_their_mean_size": 5.3}, "r²SCAN-D4 against ωB97M-V": {"on_each_member's_sign": {"agree": 8, "disagree": 0, "too_close_to_tell": 1}, "on_each_pair's_order": {"agree": 32, "disagree": 0, "too_close_to_tell": 4}, "mean_difference": 0.689, "mean_absolute_difference_as_percent_of_the_mean_size": 18.6, "mean_absolute_difference_in_changes_between_members_as_percent_of_their_mean_size": 10.1}, "LC-ωPBE-D3(BJ) against ωB97M-V": {"on_each_member's_sign": {"agree": 7, "disagree": 2}, "on_each_pair's_order": {"agree": 33, "disagree": 0, "too_close_to_tell": 3}, "mean_difference": 2.7, "mean_absolute_difference_as_percent_of_the_mean_size": 72.8, "mean_absolute_difference_in_changes_between_members_as_percent_of_their_mean_size": 10.9}, "CCSD(T) against ωB97M-V": {"on_each_member's_sign": {"agree": 7, "disagree": 1, "too_close_to_tell": 1}, "on_each_pair's_order": {"agree": 33, "disagree": 0, "too_close_to_tell": 3}, "mean_difference": 1.19, "mean_absolute_difference_as_percent_of_the_mean_size": 32.0, "mean_absolute_difference_in_changes_between_members_as_percent_of_their_mean_size": 10.5}}}]}